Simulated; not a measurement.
{"formula": "Sr2Co(OH)6", "space_group": "P2_1/c", "property": "altermagnetism and spin splitting", "method": {"name": "r²SCAN+U (U = 2.3 eV on Co)", "program": "dft", "known_error": "Its classing of a given order agreed with a second analysis for all 137 antiferromagnets in our tests, and r²SCAN overstated the largest splitting by 40% in the one metal that we set against photoemission (Yang et al., arXiv:2405.12575)."}, "notes": ["These values belong to the calculated collinear order, which may well not be the real one, and another order would have others.", "A mean splitting is over a k-mesh with points where symmetry allows no splitting, which in our tests made it typically 5% too low, and can hide most of a small one.", "The remaining notes are on the crystal's structure and ground state.", "In our tests on oxides, the gap in r²SCAN with a U missed measured ones by 0.5 eV on average, and was about as often too wide as too narrow.", "r²SCAN+U can choose the wrong magnetic order, or give one to a crystal that really has none."], "caution": "Some of these results are doubtful; see the notes after them.", "structure": {"cell": {"a": 5.726, "b": 6.175, "c": 9.884, "beta": 125.07}, "sites": [["Sr", "4e", 0.2804, 0.0743, 0.7472], ["Co", "2a", 0, 0, 0], ["O", "4e", 0.1438, 0.0295, 0.2494], ["O", "4e", 0.2209, 0.7158, 0.0489], ["O", "4e", 0.3726, 0.2047, 0.0524], ["H", "4e", 0.2993, 0.5722, 0.8128], ["H", "4e", 0.2768, 0.1854, 0.4672], ["H", "4e", 0.3066, 0.7111, -0.0114]], "relaxed_in": "r²SCAN+U (U = 2.3 eV on Co)", "starting_structure": "a measured one from the Crystallography Open Database"}, "values": {"is_altermagnet": true, "largest_spin_moment_within_a_sphere_μB": 2.6, "wave_type": "d", "mean_splitting_in_the_top_1_eV_of_filled_states_eV": 0.015, "mean_splitting_in_the_bottom_1_eV_of_empty_states_eV": 0.018, "largest_splitting_in_those_filled_states_eV": 0.085, "is_clearly_below_other_sorts_of_order": false, "best_other_order_less_best_altermagnet_meV_per_magnetic_atom": 0.2}, "ground_state": {"method": "r²SCAN+U", "program": "dft", "energy_above_hull_meV_per_atom": 0, "magnetic_order": "antiferromagnetic"}, "notes_on_the_results": {"notes": ["In the calculated order, spins are parallel out to 5.73 Å, and opposed in all of the Co–Co pairs at 5.83 Å and in all at 5.85 Å. The real crystal's pattern can be another.", "It is an altermagnet, of d-wave type. No translation or inversion takes one spin's atoms to the other's, but a twofold screw rotation does. So the two spins' bands are split, with a sign that changes across two surfaces through Γ. Of the orders that were searched, the best that isn't an altermagnet lies within 0.5 meV per Co of it, which is too close to rank. That compares the best order of each sort on the structure and k-points of the search's rougher runs, and so leaves out what each gains by relaxing. An order that alternates from cell to cell is no altermagnet. For each of the 7 distinct ways to double the cell, the one that is most like this order was also run, with no atom moved from this order's own relaxed structure. The lowest of those, which alternates across the (110) planes, lies within 0.5 meV per Co of it, which is too close to rank. The energy that is given for the best other order counts the lowest of the doubled cells too.", "The splittings leave out spin–orbit coupling, and are between each band and the same band of the other spin at its k-point. The largest splitting found in the top 1 eV of the filled states is 0.085 eV, between −0.22 and −0.13 eV from the valence top, at a point near k = (0.1, 0.3, 0.02). Bands are paired in order of energy, which understates a splitting where they cross. Here k is in the reciprocal axes of the conventional cell."]}, "run_times": {"this_property": ["r²SCAN+U single point, 8 runs (spin-polarised): from 22 s (30 atoms, 96 k-points) to 52 s (60 atoms, 48 k-points) on 16 vCPUs (AMD EPYC), summing to 5.0 min."]}}